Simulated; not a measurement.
{"formula": "Zr5AlSb3", "space_group": "P6_3/mcm", "property": "phonon spectrum", "method": {"name": "harmonic phonons by finite displacements in r²SCAN", "program": "The DFT code for the forces and phonopy 4.13 for the interpolation, with our own scripts for the force constants and sums", "known_error": "In our tests on crystals that r²SCAN makes metals without moments, the entropy at 298 K was typically 2% from the measured one and at worst 13% too low (13 crystals), the highest optical frequency at Γ, without any longitudinal shift, typically 4% and at worst 14% (14), and the zone's boundary wasn't tested."}, "notes": ["The force constants are from frozen waves at 4 distinct wavevectors, on a superlattice that is at least 11 Å across.", "The electrons are smeared by 0.15 eV, which weakens any anomaly that comes from the Fermi surface.", "The sums over the modes are given whether or not the crystal survives to each temperature, and leave out anharmonicity, thermal expansion and the electrons' part.", "The k-points can move a metal's low modes far: in our tests a denser mesh raised one by half in one metal, and made a large imaginary one real in another.", "An instability that the Fermi surface causes between the calculated wavevectors could be missed, as could a weak one to a uniform strain.", "The Debye temperature is that of a Debye spectrum with the same mean frequency, and can lie far from the usual one, which rests on the sound waves.", "The dispersion's lines are in the reciprocal axes of the conventional cell, and run from Γ up to the wave that doubles the primitive cell. A point with * is interpolated, which is least sure for the lowest branches, and can make a real mode imaginary.", "The values leave out spin–orbit coupling."], "values": {"has_imaginary_modes": false, "highest_frequency_cm-1": 352, "optical_frequencies_at_gamma_cm-1": [81, 81, 83, 89, 94, 94, 106, 106, 109, 109, 118, 118, 121, 132, 133, 137, 137, 140, 140, 140, 148, 148, 160, 160, 166, 166, 168, 168, 173, 173, 174, 176, 176, 178, 184, 184, 191, 191, 192, 192, 202, 202, 206, 260, 260, 292, 322, 322, 337, 351, 351], "frequencies_at_zone_boundary_cm-1": {"M": [60, 60, 61, 64, 87, 89, 89, 91, 96, 96, 103, 104, 108, 112, 122, 125, 126, 128, 134, 142, 142, 143, 143, 153, 154, 155, 157, 158, 161, 161, 168, 169, 171, 174, 176, 178, 183, 183, 188, 189, 189, 194, 195, 204, 206, 213, 259, 261, 295, 324, 327, 338, 352, 352], "A": [78, 78, 78, 78, 104, 104, 111, 111, 112, 112, 112, 112, 115, 115, 123, 123, 123, 123, 130, 130, 130, 130, 139, 139, 158, 158, 158, 158, 166, 166, 166, 166, 168, 168, 185, 185, 185, 185, 191, 191, 196, 196, 196, 196, 204, 204, 206, 206, 326, 326, 340, 340, 340, 340], "L": [83, 83, 88, 88, 94, 94, 100, 100, 107, 107, 114, 114, 118, 118, 128, 128, 128, 128, 138, 138, 138, 138, 150, 150, 150, 150, 160, 160, 164, 164, 166, 166, 172, 172, 182, 182, 187, 187, 189, 189, 196, 196, 199, 199, 205, 205, 206, 206, 324, 324, 338, 338, 340, 340]}, "dispersion_cm-1": {"(ζ, 0, 0)": {"ζ = 0": [0, 0, 0, 81, 81, 83, 89, 95, 95, 106, 106, 109, 109, 118, 118, 121, 132, 133, 137, 137, 140, 140, 140, 148, 148, 160, 160, 166, 166, 168, 168, 173, 173, 174, 176, 176, 178, 184, 184, 191, 191, 192, 192, 202, 202, 207, 260, 260, 292, 322, 322, 337, 351, 351], "ζ = 1/4*": [33, 35, 59, 76, 76, 84, 87, 90, 99, 103, 106, 109, 111, 112, 118, 123, 125, 134, 134, 142, 142, 145, 148, 150, 150, 155, 158, 158, 158, 166, 167, 169, 169, 173, 176, 180, 183, 185, 187, 189, 190, 190, 195, 204, 206, 206, 259, 261, 293, 323, 325, 338, 351, 351], "ζ = 1/2": [60, 60, 61, 64, 87, 89, 89, 91, 96, 96, 103, 104, 108, 112, 122, 125, 126, 128, 134, 142, 142, 143, 143, 153, 154, 155, 157, 158, 161, 161, 168, 169, 171, 174, 176, 178, 183, 183, 188, 189, 189, 194, 195, 204, 206, 213, 259, 261, 295, 324, 327, 338, 352, 352]}, "(ζ, ζ, 0)": {"ζ = 0": [0, 0, 0, 81, 81, 83, 89, 95, 95, 106, 106, 109, 109, 118, 118, 121, 132, 133, 137, 137, 140, 140, 140, 148, 148, 160, 160, 166, 166, 168, 168, 173, 173, 174, 176, 176, 178, 184, 184, 191, 191, 192, 192, 202, 202, 207, 260, 260, 292, 322, 322, 337, 351, 351], "ζ = 1/3*": [61, 65, 65, 76, 77, 77, 89, 89, 95, 104, 104, 108, 111, 111, 117, 124, 131, 131, 133, 133, 145, 147, 150, 150, 151, 151, 151, 162, 165, 165, 165, 168, 168, 175, 175, 177, 180, 182, 182, 191, 195, 197, 197, 199, 210, 210, 260, 260, 295, 326, 326, 338, 352, 352], "ζ = 1/2": [60, 60, 61, 64, 87, 89, 89, 91, 96, 96, 103, 104, 108, 112, 122, 125, 126, 128, 134, 142, 142, 143, 143, 153, 154, 155, 157, 158, 161, 161, 168, 169, 171, 174, 176, 178, 183, 183, 188, 189, 189, 194, 195, 204, 206, 213, 259, 261, 295, 324, 327, 338, 352, 352]}, "(0, 0, ζ)": {"ζ = 0": [0, 0, 0, 81, 81, 83, 89, 95, 95, 106, 106, 109, 109, 118, 118, 121, 132, 133, 137, 137, 140, 140, 140, 148, 148, 160, 160, 166, 166, 168, 168, 173, 173, 174, 176, 176, 178, 184, 184, 191, 191, 192, 192, 202, 202, 207, 260, 260, 292, 322, 322, 337, 351, 351], "ζ = 1/4*": [43, 43, 79, 93, 94, 94, 94, 95, 95, 104, 104, 112, 115, 117, 117, 126, 126, 126, 130, 138, 138, 142, 146, 146, 156, 156, 157, 160, 160, 164, 170, 170, 173, 175, 175, 181, 181, 182, 183, 189, 189, 192, 192, 201, 201, 202, 244, 244, 306, 328, 328, 336, 348, 348], "ζ = 1/2": [78, 78, 78, 78, 104, 104, 111, 111, 112, 112, 112, 112, 115, 115, 123, 123, 123, 123, 130, 130, 130, 130, 139, 139, 158, 158, 158, 158, 166, 166, 166, 166, 168, 168, 185, 185, 185, 185, 191, 191, 196, 196, 196, 196, 204, 204, 206, 206, 326, 326, 340, 340, 340, 340]}}, "density_of_states": {"bin_width_cm-1": 20, "percent_of_modes": [0, 0, 1, 3, 10, 12, 11, 14, 14, 15, 5, 1, 2, 0, 1, 1, 6, 4]}, "mean_frequency_cm-1": 168, "mean_frequency_by_element_cm-1": {"Zr": 160, "Al": 304, "Sb": 135}, "debye_temperature_of_the_mean_frequency_K": 322, "widest_gap_cm-1": 31, "branch_groups": [{"branches": 48, "range_cm-1": [0, 261], "kinetic_energy_percent": {"Zr": 61, "Sb": 37}}, {"branches": 6, "range_cm-1": [292, 352], "kinetic_energy_percent": {"Al": 85, "Zr": 14}}], "zero_point_energy_meV_per_atom": 31.2, "vibrational_free_energy_meV_per_atom": {"50 K": 31, "100 K": 27, "200 K": 9, "298 K": -21, "600 K": -154, "1000 K": -389}, "vibrational_entropy_J_per_K_mol_atoms": {"50 K": 2.8, "100 K": 10.7, "200 K": 24.1, "298 K": 33.2, "600 K": 50.0, "1000 K": 62.6}, "isochoric_heat_capacity_J_per_K_mol_atoms": {"50 K": 6.9, "100 K": 15.9, "200 K": 21.8, "298 K": 23.4, "600 K": 24.6, "1000 K": 24.8}, "isochoric_specific_heat_at_298_K_J_per_g_K": 0.249, "mean_on_site_force_constant_N_per_m": {"Zr": 152, "Al": 155, "Sb": 145}, "rms_displacement_along_one_axis_at_298_K_Å": {"Zr": 0.069, "Al": 0.074, "Sb": 0.07}, "rms_displacement_along_one_axis_at_0_K_Å": {"Zr": 0.036, "Al": 0.048, "Sb": 0.034}, "rms_displacement_by_axis_at_298_K_Å": {"Zr": {"c": 0.068, "perpendicular to c": 0.07}, "Al": {"c": 0.077, "perpendicular to c": 0.073}, "Sb": {"c": 0.073, "perpendicular to c": 0.068}}}, "structure": {"cell": {"a": 8.691, "c": 5.842}, "sites": [["Zr", "4d", "1/3", "2/3", 0], ["Zr", "6g", 0.2702, 0, 0.25], ["Al", "2b", 0, 0, 0], ["Sb", "6g", 0.6124, 0, 0.25]], "relaxed_in": "r²SCAN", "starting_structure": "a calculated one from the Materials Project"}, "ground_state": {"method": "r²SCAN", "program": "dft", "energy_above_hull_meV_per_atom": 0, "magnetic_order": "none"}, "notes_on_the_results": {"notes": ["The zone's boundary is listed only where a wave doubles the cell. The softest mode there has 54% of its kinetic energy on Zr and 46% on Sb, and moves the atoms mostly perpendicular to c."]}, "run_times": {"this_property": ["r²SCAN single point, 30 runs: from 18 s (18 atoms, 360 k-points) to 3.7 min (36 atoms, 180 k-points) on 16 vCPUs (AMD EPYC), summing to 73 min.", "phonopy, phonon spectrum and thermal properties from given force constants (18 atoms): 2 s on 4 vCPUs (AMD EPYC).", "phonopy, phonon density of states from given force constants (18 atoms): 1 s on 4 vCPUs (AMD EPYC).", "phonopy, phonon dispersion from given force constants (18 atoms): 2 s on 4 vCPUs (AMD EPYC).", "Together these used 20 vCPU-hours."]}}